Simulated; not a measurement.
{"formula": "Y5Te8", "space_group": "C2/m", "property": "orbital make-up of the electronic states", "method": {"name": "r²SCAN+rVV10, with Löwdin's projections of the states", "program": "our DFT code", "known_error": "In our tests on 61 crystals, our DFT code and VASP agreed within 0.05 eV on a centre and 1 point on a share nine times in ten, but another choice of orbitals often changes a share by 10 to 60% of itself, and typically moves a centre by 0.1 eV, or by 0.3 for an early metal's d and 0.7 for a metal's p."}, "notes": ["Our DFT code projects the states on free atoms' orbitals, made orthogonal by Löwdin's method, and our own script averages over energy, so counts and shares are approximate.", "A shell's centre is the mean energy of the middle 80% of its filled states, over all its element's atoms, and its marks are the means around their 10% and 90% points. Its count includes its share of the bonds, so a formally empty shell has one too.", "Energies are from the Fermi level, and states are counted down to −17 eV. A shell may have gaps between its marks, so its centre is a mean and needn't be a level. Weight in a distant band can pull a mark far out, and the centre too.", "Densities of states are of both spins, and are converged to about 5%, except beside narrow peaks and in dips. Those at the Fermi level are averaged over about 0.1 eV, so beside a steep edge they take in its tail.", "The rest of the states lies in shells that aren't named, such as most elements' outer s, or in no orbital, as between the atoms. Most metals' empty p shells aren't projected on, so their neighbours' counts and shares take in part of that weight.", "The d shell of Y is wide enough to take in part of the neighbours' states, so its weight in the filled states and at the Fermi level can be too high.", "These states are calculated without spin–orbit coupling, which would split Te 5p."], "values": {"filled_shells": {"Y 4d": {"electrons_per_atom": 1.9, "centre_eV": null, "lower_mark_eV": null, "upper_mark_eV": -0.7}, "Te 5s": {"electrons_per_atom": 1.7, "centre_eV": -10.07, "lower_mark_eV": -10.5, "upper_mark_eV": -9.0}, "Te 5p": {"electrons_per_atom": 4.5, "centre_eV": -1.59, "lower_mark_eV": -2.9, "upper_mark_eV": -0.5}}, "states_at_the_fermi_level_per_eV_per_atom": 0.41, "mean_states_per_eV_per_atom_in_ranges_from_the_fermi_level": {"−1.5 to 0 eV": 1.18, "−0.3 to 0 eV": 0.55, "0 to 0.3 eV": 0.24, "0 to 1.5 eV": 0.053}, "shares_at_the_fermi_level_percent": {"Te 5p": 88, "Y 4d": 9, "Te 5s": 1, "the rest": 2}, "states_at_the_fermi_level_per_eV_per_atom_of_its_element": {"Y 4d": 0.097, "Te 5s": 0.004, "Te 5p": 0.58}}, "structure": {"cell": {"a": 14.29, "b": 8.664, "c": 10.23, "beta": 133.11}, "sites": [["Y", "2a", 0, 0, 0], ["Y", "4h", 0, 0.2612, 0.5], ["Y", "4i", 0.2695, 0, 0.0087], ["Te", "4i", 0.029, 0, 0.3241], ["Te", "4i", 0.4501, 0, 0.663], ["Te", "8j", 0.2095, 0.2423, 0.1718]], "relaxed_in": "r²SCAN+rVV10", "starting_structure": "a calculated one from the Alexandria database"}, "ground_state": {"method": "r²SCAN+rVV10", "program": "our DFT code", "energy_above_hull_meV_per_atom": 82, "magnetic_order": "none"}, "notes_on_the_results": {"notes": ["Part of Y 4d lies far down, among the s bands, which pull its lower mark down to −8.4 eV, and can pull its centre too, which comes out at −2.23 eV, so neither is given as a value.", "Within 1.5 eV of the Fermi level the density of states, per eV and atom and averaged over about 0.1 eV, is highest (1.85) at −1.15 eV. It stays above half of that from −2.12 to −0.48 eV, which reaches beyond those 1.5 eV. Unaveraged, it is under 0.002, as in a gap or a very light band, from about +0.44 to +1.44 eV.", "The remaining notes are on the crystal's structure and ground state.", "Spin–orbit coupling takes the ground state's density of states at the Fermi level from 0.41 to 0.29 per eV per atom."]}, "run_times": {"this_property": ["Our DFT code, r²SCAN+rVV10 single point with density of states (13 atoms, 6×6×6 k-mesh, 10×10×10 k-mesh for the density of states): 91 s on 16 vCPUs (AMD EPYC)."]}}